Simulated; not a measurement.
{"property": "migration barrier of a dopant or an impurity", "host": "SnO", "host_structure": "tetragonal", "guest": "W", "defect": "interstitial W", "charge": 2, "unpaired_electrons": 2, "choice_of_charge": "A rough first look in r²SCAN tried the charges +6, +5, +4, +3 and +2, and set aside +6 and +5, for which it had no lowest form that held its carriers. This one was taken as the lowest of the rest over part of the gap. It needn't be the stable one at a given Fermi level.", "definition": "The highest point of the lowest path that was found on which the guest can travel without end in at least one direction, counted from the defect's lowest form (a form is a relaxed local minimum), at a fixed charge and spin. As for diffusion in equilibrium, the path needn't pass through that form, though a guest that starts there has to get out of it first. The guest may take a host atom's site while that atom stays beside it (within 3.3 Å for the lowest form, unless the path has a lower one, and about 4.7 Å on the way, or 0.3 Å more in the larger cell). It leaves out the energy to form the defect, and any trapping at others.", "method": "Plane-wave PAW DFT in our DFT code, on the host's r²SCAN lattice, with the supercell fixed and all atoms free. Forms were relaxed from many starts and joined by climbing-image elastic bands, in r²SCAN at 420 eV, in 64 sites with one mean-value k-point. The search then went on from its low forms and hops in 216 sites with one mean-value k-point. In all it took 371 relaxations and 333 bands in r²SCAN. r²SCAN's barrier is from single points on the deciding structures, at 520 eV with 2×2×2 k-points. HSE06's adds to each of those the change from r²SCAN to HSE06 in the 64-site cell, where both relaxed the forms and the bands. HSE06 had no search of its own. The number of unpaired electrons was held, and a path on which it changes could be lower. A charged cell has a uniform background, and no correction, which would nearly cancel in a barrier. There is no zero-point, thermal, spin–orbit or added dispersion term.", "known_errors": "Against measured barriers of interstitials, r²SCAN missed 13 in covalent semiconductors, mostly silicon, by 0.11 eV on average (at worst 0.75 too low); 5 of H, Li and He in TiO₂, SnO₂ and In₂O₃ by 0.42 eV on average (at worst 1.15 too low); and 10 loosely measured ones, most in nitrides, by 0.43 eV on average (at worst 1.15 too low). HSE06 did about as well. None was of a halogen or in HfO₂, ZrO₂ or Al₂O₃, and a measured barrier can include trapping or be along a harder direction. The search can miss a lower form or path. A second one, with other random starts and twice the effort, moved 3 of 97 barriers by over 0.1 eV. VASP, on the same structures, came within 0.02 eV of 18 r²SCAN barriers of closed-shell defects in hosts with a gap, on average, and 0.11 at worst.", "doubts": ["Some of these results are doubtful; see the notes after them."], "migration_barrier_eV": {"r2SCAN": 2.47, "HSE06": 2.47}, "r2SCAN_barrier_is_for_travel": "within the (0 0 1) plane", "directions": {"about": "These are r²SCAN's as relaxed, and those by extent count from form A. Directions and planes are in the conventional cell, and stand for their equivalents, which together may span more dimensions than one path does. All but the lowest had a lighter search, and so are upper bounds.", "r2SCAN_barriers_by_extent_of_travel_eV": {"within the (0 0 1) plane": 2.47, "in all three dimensions": 2.56}}, "path": {"about": "Structures and energies here are r²SCAN's as relaxed, before the final single points, and energies count from form A. A letter stands for all of a form's copies by symmetry, and a hop may be taken either way. Up to five of the lowest forms are listed, with those on the path. Other atoms than those named may lie well off their sites.", "forms": {"A": {"r2SCAN_energy_eV": 0.0, "is": "W between the sites, with a displaced Sn atom 2.6 Å from it. Nearest to the guest are 4 O at 1.95 Å."}, "B": {"r2SCAN_energy_eV": 0.65, "is": "W between the sites. Nearest to the guest are 4 O at 1.88 to 2.01 Å."}, "C": {"r2SCAN_energy_eV": 0.69, "is": "W 0.5 Å from a site of Sn, with a displaced O atom 1.8 Å from it, and a host atom on another element's site. Nearest to the guest are 4 O at 1.75 to 1.98 Å."}, "D": {"r2SCAN_energy_eV": 1.08, "is": "W between the sites, with a displaced Sn atom 2.7 Å from it. Nearest to the guest are 4 O at 1.95 to 1.98 Å."}, "E": {"r2SCAN_energy_eV": 1.22, "is": "W between the sites. Nearest to the guest are 4 O at 1.97 to 2.07 Å."}, "F": {"r2SCAN_energy_eV": 1.49, "is": "W between the sites. Nearest to the guest are 3 O at 1.83 to 2.17 Å."}, "G": {"r2SCAN_energy_eV": 1.97, "is": "W between the sites. Nearest to the guest are 2 O at 1.86 to 1.88 Å."}}, "hops": [{"hop": 1, "between": ["A", "F"], "largest_moves": "W by 2.3 Å, O by 1.1 Å and Sn by 1.1 Å", "r2SCAN_energies_along_it_eV": [0.0, 1.1, 2.21, 2.47, 2.06, 2.05, 2.0, 1.49], "is_the_highest": true, "its_moments_or_occupations_change_on_the_way": true}, {"hop": 2, "between": ["F", "G"], "largest_moves": "O by 0.9 Å and W by 0.7 Å", "r2SCAN_energies_along_it_eV": [1.49, 1.59, 1.99, 1.98, 1.97]}, {"hop": 3, "between": ["B", "G"], "largest_moves": "W by 1.2 Å", "r2SCAN_energies_along_it_eV": [0.65, 0.85, 1.32, 2.05, 1.99, 1.98, 1.97]}], "a_sequence_of_hops_that_repeats": [1, 2, 3, 3, 2, 1], "at_the_highest_saddle": "Nearest to the guest are 2 O at 2.00 to 2.01 Å."}, "other_spins_with_energies_over_this_lowest_form": [{"unpaired_electrons": 0, "is_a_closed_shell": true, "lowest_form_eV": {"r2SCAN": 0.19, "HSE06": 0.17}, "top_of_its_path_eV": {"r2SCAN": 2.15, "HSE06": 2.08}}], "r2SCAN_as_relaxed_by_sites_in_the_supercell_eV": {"64": 2.11, "216": 2.47, "64, for the larger cell's form and saddle": 2.32}, "structures": {"about": "The cells are the host's r²SCAN ones. The atoms are those within 4.5 Å of the guest, in Å from it, as r²SCAN relaxed them. The saddle needn't lie beside the lowest form.", "space_group": "P4/nmm (129)", "conventional_cell_ang": [[3.808, 0.0, 0.0], [0.0, 3.808, 0.0], [0.0, 0.0, 4.94]], "supercell_ang": [[-11.423, 11.423, 0.0], [-11.423, -11.423, 0.0], [11.423, 0.0, 14.819]], "lowest_form": ["W 0.00 0.00 0.00", "O -1.92 -0.02 -0.37", "O -0.02 1.92 -0.37", "O 0.02 -1.92 -0.37", "O 1.92 0.02 -0.37", "Sn 0.00 0.00 2.57", "Sn -2.10 -2.10 -1.41", "Sn 2.10 2.10 -1.40", "Sn -2.10 2.10 -1.41", "Sn 2.10 -2.10 -1.41", "Sn 0.00 0.00 -3.82", "Sn 3.77 0.01 1.03", "Sn -0.01 3.77 1.03", "Sn -3.78 -0.01 1.03", "Sn 0.01 -3.78 1.03", "O 3.80 -1.91 -0.08", "O 1.91 3.80 -0.08", "O -1.91 -3.80 -0.08", "O -3.80 1.91 -0.08", "O -1.93 3.81 -0.10", "O -3.82 -1.93 -0.10", "O 3.82 1.93 -0.10", "O 1.92 -3.82 -0.10"], "highest_saddle": ["W 0.00 0.00 0.00", "O -1.47 -0.74 -1.13", "O 0.25 1.05 -1.70", "Sn 0.23 -2.50 0.61", "O 1.94 -1.12 -1.58", "Sn -1.59 0.41 2.32", "Sn 0.19 2.86 -0.43", "Sn 1.80 0.45 2.28", "Sn -1.78 0.76 -2.69", "Sn 2.12 0.74 -2.73", "O -1.86 2.64 -1.55", "O 0.15 -3.39 -1.25", "O 0.12 0.48 3.67", "Sn -3.56 -1.19 -0.31", "O 2.16 2.77 -1.52", "Sn 3.77 -1.24 -0.37", "O -3.69 0.59 -1.58", "O -1.70 -1.49 3.47", "O 1.89 -1.49 3.44", "O 3.91 0.68 -1.48", "O -1.67 2.41 3.21", "Sn 1.90 -3.04 -2.61", "O 1.89 2.43 3.22"]}, "notes_on_the_results": {"doubts": ["The search reached its limit of time before it had tried every likely hop, so a lower path is likelier than usual.", "r²SCAN's barrier changed by +0.36 eV from the smaller supercell to the larger, so it may not be converged in the cell's size.", "If the spin changes on the way, to 0 unpaired electrons, the barrier in r²SCAN could be as low as 2.15 eV. The crossing between the spins wasn't calculated.", "If the spin changes on the way, to 0 unpaired electrons, the barrier in HSE06 could be as low as 2.08 eV. The crossing between the spins wasn't calculated."]}, "warnings_in_any_run_including_those_set_aside": {"cutoff_below_recommended": "The cutoff of 420 eV is below the recommended 500 eV.", "changed_orbitals": "An atom's p, d or f electrons moved to other orbitals or atoms between two SCF runs.", "changed_spin": "The magnetic moment of an atom or the cell changed by 0.2 Bohr magnetons between two SCF runs.", "neb_electronic_states": "The barrier may be based on energies from two different electronic states.", "barrier_in_doubt": "The barrier may be inaccurate.", "neb_end_point": "The first end point is at least 1.586 eV higher than another geometry on the same side of the energy maximum, so the barrier from this end point is underestimated.", "lost_moment": "An atom or the cell lost its initial magnetic moment.", "gap_may_close": "The band gap may be spurious or overestimated because this calculation uses exact exchange with too few k-points."}, "run_times": ["a first look at one charge, with several r²SCAN relaxations side by side, in our DFT code (65 atoms): 620 s on 16 vCPUs (AMD EPYC).", "a stretch of the search, which is many r²SCAN relaxations and elastic bands, in our DFT code, 22 runs (65 to 217 atoms): 492 to 11,865 s each on 16 vCPUs (AMD EPYC).", "r²SCAN single point, in our DFT code, 7 runs (65 atoms): 13 to 24 s each on 16 vCPUs (AMD EPYC).", "a stretch of the search, which is many r²SCAN relaxations and elastic bands, in our DFT code, 5 runs (217 atoms): 4,800 to 10,983 s each on 32 vCPUs (AMD EPYC).", "r²SCAN single point, at the higher cutoff and on the finer mesh, in our DFT code, 7 runs (217 atoms): 335 to 672 s each on 16 vCPUs (AMD EPYC).", "r²SCAN single point, at the higher cutoff and on the finer mesh, in our DFT code (217 atoms): 449 s on 32 vCPUs (AMD EPYC).", "relaxations in r²SCAN and then in HSE06, in our DFT code, 2 runs (65 atoms): 104 to 255 s each on 16 vCPUs (AMD EPYC).", "elastic bands in r²SCAN and then in HSE06, with their ends' relaxations, in our DFT code, 5 runs (65 atoms): 1,112 to 4,269 s each on 16 vCPUs (AMD EPYC, Intel Xeon).", "HSE06 single point, in our DFT code, 2 runs (65 atoms): 61 to 126 s each on 16 vCPUs (AMD EPYC).", "r²SCAN single points that test a closed shell against spin-polarised states, in our DFT code (217 atoms): 928 s on 16 vCPUs (AMD EPYC).", "r²SCAN and HSE06 single points that test a closed shell against spin-polarised states, in our DFT code, 2 runs (65 atoms): 498 to 588 s each on 16 vCPUs (AMD EPYC)."]}